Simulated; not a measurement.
{"formula": "Ba4In2Te2S5", "space_group": "P4/mbm", "property": "core-level shift in X-ray photoemission", "of": {"line": "Te 3d", "reference": "NiTe₂, in space group 164"}, "method": {"name": "r²SCAN without spin–orbit coupling, with a core electron taken out of one atom in a supercell of 52 atoms, and the valence electrons relaxed (ΔSCF). Our own script subtracts the reference crystal's result", "program": "VASP 6.6.1, with our DFT code and pydefect 0.10.1 for a charged supercell's images", "known_error": "In our tests on 31 lines of mostly covalent crystals with a gap and no oxygen or halogen, it missed the measured shifts by 0.3 eV on average, usually too high, and by about 0.9 in diamond, AlN and ZnS, while in ionic oxides most shifts were about 1 eV too high."}, "notes": ["The hole leaves the supercell charged. The screening part includes a correction of +0.31 eV for its periodic images, with the electrons' permittivity of 5.7 to 6.2 that our DFT code gives in r²SCAN.", "Counted from the valence band's top, as the known error's measurements of such crystals are too, a shift tells as much of that top as of the atom's charge. Counted from the Fermi level, as most spectra are, the line would lie higher by up to that top's real distance from the conduction band. The top is r²SCAN's, whose error differs between kinds of state, so a small shift between two crystals with unlike tops may be the functional's.", "If the valence band's top is mainly of the p states of Te, spin–orbit coupling would raise it, and the shift with it, by tenths of an eV.", "A positive shift is a higher binding energy than the reference's. The initial-state part is from the level's depth in the ground state, and the screening part is positive where the hole is screened less well than in the reference. Satellites, vibrations and surfaces are left out.", "The level's depth is from the crystal's own cell, and the screening part from two runs of the supercell with the same settings, with the hole and without. There the hole's atom is a species of its own, and the others may have softer PAW files.", "The reference was calculated at its measured structure.", "The remaining notes are on the crystal's structure and ground state.", "The gap in r²SCAN+rVV10 is typically 20 to 30% too narrow, by our tests.", "With spin–orbit coupling a gap in r²SCAN+rVV10 is usually too narrow, so it needn't be nearer the real one than the gap without."], "structure": {"cell": {"a": 8.37, "c": 11.042}, "sites": [["Ba", "4e", 0, 0, 0.2815], ["Ba", "4g", 0.1576, 0.6576, 0], ["In", "4f", 0, 0.5, 0.3396], ["Te", "4h", 0.185, 0.685, 0.5], ["S", "2a", 0, 0, 0], ["S", "8k", 0.3433, 0.8433, 0.1952]], "relaxed_in": "r²SCAN+rVV10", "starting_structure": "a calculated one from the Materials Project"}, "values": {"binding_energy_from_the_valence_band_top_eV": 571.86, "binding_energy_shift_eV": -0.76, "initial_state_part_eV": -1.83, "screening_part_eV": 1.07, "counted_from": "the valence band's top", "reference_counted_from": "the Fermi level"}, "ground_state": {"method": "r²SCAN+rVV10", "program": "our DFT code", "energy_above_hull_meV_per_atom": 0, "magnetic_order": "none"}, "run_times": {"this_property": ["Our DFT code, r²SCAN DFPT permittivity and Born charges with their ground state (26 atoms, 36 k-points, further k-points of its own for the field's response): 39 s on 16 vCPUs (AMD EPYC).", "pydefect, image-charge correction: 1 s on 4 vCPUs (Intel Xeon).", "Its runs, timed or not, include those on its reference."]}}